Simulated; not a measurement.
{"formula": "SrTaF7", "space_group": "P2_1/m", "property": "point defect", "of": {"defect": "Li on Sr's site"}, "method": {"name": "r²SCAN supercell at one k-point, searched from several starting structures in PBEsol, corrected for its size, and set against HSE06's band edges", "program": "VASP 6.6.1, with our DFT code for the band edges and the permittivity, and pydefect 0.10.1 for the correction", "known_error": "Twenty-four acceptors' levels were 0.26 eV from measured ones on average, and mostly too deep, and localised holes were up to 0.8 eV too deep; formation energies were 0.5 eV off for Schottky and Frenkel pairs, nearly all in halides, and a like calculation of neutral oxygen vacancies was 0.8 eV off."}, "notes": ["Charges from +1 to −1 were calculated, in a supercell of 72 atoms whose images lie 9.9 Å apart. There, at one mean-value k-point, away from Γ, VASP relaxed seven defect structures with PBEsol, and then, with r²SCAN, the best at each charge that the defect held. A relaxation stops, often at its first step in the second functional, once it is predicted to gain under 4 meV more in the first or 8 meV in the second, and that gain is counted. One that runs out of steps may have up to 50 meV left. The size correction (after Kumagai and Oba) uses a static permittivity of 7.7 to 8.6 by axis.", "Places off the site weren't searched at a charge of −1, and so small an ion may lie lower at one. Only the nearest neighbours are listed, so longer bonds may be left out. HSE06 often makes so wide a gap too narrow, by a few tenths of an eV or, in the widest, by over 2 eV, so levels may lie further from one edge or both than is given, and one just inside the true gap may be missed. The edges' error also passes into the formation energies of charged states, and of those with a shallow or localised carrier.", "The remaining notes are on the crystal's structure and ground state.", "The gap of a halide in r²SCAN is typically 25 to 35% too narrow, by our tests."], "caution": "Some of these results are doubtful; see the notes after them.", "values": {"host_band_gap_eV": 7.85, "stable_charges": [0, -1], "further_charges_may_be_stable": true, "transition_levels": [{"charges": "0/-1", "above_valence_band_eV": 2.69, "below_conduction_band_eV": 5.16, "kind": "hole localised at the defect"}], "formation_energy_with_fermi_level_at_valence_band_top_eV": {"+1": 1.58, "0": 1.49, "-1": 4.17}, "formation_energy_with_fermi_level_in_mid_gap_eV": 0.25, "growth_for_these_energies": {"favours_the_defect": "most", "chemical_potentials_from_elements_at_0_K_eV": {"Li": -5.25, "Sr": -10.68}, "in_equilibrium_with": ["F₂ gas at 1000 K and 1 bar", "solid LiTaF₆ from the Materials Project"]}, "unpaired_electrons": {"0": 1, "-1": 0}, "capture_of_a_carrier": {"charge_before": 0, "captures": "electron", "zero_phonon_line_eV": 5.16, "relaxation_energy_eV": 3.31, "mean_phonon_energy_meV": 25, "huang_rhys_factor": 133.2, "classical_barrier_to_nonradiative_capture_eV": 0.26, "emission_peak_if_radiative_eV": 1.85, "emission_width_at_300_K_eV": 1.01}}, "structure": {"cell": {"a": 4.875, "b": 7.218, "c": 6.718, "beta": 94.29}, "sites": [["Sr", "2e", 0.031, 0.25, 0.3169], ["Ta", "2e", 0.4644, 0.25, 0.7817], ["F", "2e", 0.1671, 0.25, 0.9542], ["F", "2e", 0.5837, 0.25, 0.5053], ["F", "2e", 0.649, 0.25, 0.0514], ["F", "4f", 0.1923, 0.0758, 0.6412], ["F", "4f", 0.3239, 0.5264, 0.2155]], "relaxed_in": "r²SCAN", "starting_structure": "a calculated one from the Materials Project"}, "ground_state": {"method": "r²SCAN", "program": "our DFT code", "energy_above_hull_meV_per_atom": 0, "magnetic_order": "none"}, "notes_on_the_results": {"notes": ["Aligned by the mean electrostatic potential, HSE06's valence-band top lies 1.09 eV below r²SCAN's, and its conduction-band bottom 0.49 eV above r²SCAN's, whose gap is 6.26 eV with the supercell's settings. These values leave out spin–orbit coupling, which narrows the ground state's gap by 0.04 eV. Unless it is said below, a deep level stays put while those edges move, so its depth changes by that edge's shift.", "At the level (0/−1) the hole is localised on a single F (one with 1 Li and 1 Ta neighbours). Its energy is taken from the orbital that it empties, in the distorted cell with that orbital filled, since r²SCAN would spread it out, and moves with the valence-band top from r²SCAN to HSE06. It isn't known whether the defect can turn positive, since no starting structure put a second hole into the first one's distortion.", "At a charge of −1, it has 3 F at 1.92 Å, where Sr had 10 F at 2.48 to 2.89 Å (of which 7 F are now 2.80 to 3.95 Å away), and lies 1.0 Å off the site. At a charge of 0 the defect has the localised hole. 95% of its orbital is on one F. The F's bond to Li, of 1.91 Å, shortens by 0.04 Å, and its bond to Ta, of 1.97 Å, lengthens by 1.26 Å. The angle between those two bonds closes from 170° to 158°.", "At a charge of +1 it or the atoms near it can rearrange, but the best such structure that was found misses being stable by 0.10 eV where it comes nearest: it has 7 F at 1.90 to 2.70 Å, where Sr had 10 F at 2.48 to 2.89 Å (of which 3 F are now 3.12 to 3.32 Å away), and lies 1.0 Å off the site, and one F atom has moved 1.2 Å towards the defect's site.", "At a charge of 0 the defect can capture an electron from the conduction-band bottom, which frees 5.16 eV. The atoms then move, by 8.3 amu^½ Å in mass-weighted distance, and give 3.31 eV to phonons, so the emission peaks at 1.85 eV. Of that relaxation, 0.63 eV is the correction for the cell's size, mostly for the ions' polarisation beyond it. The motion and its forces are only those within the cell. By the forces that set off that motion, the phonons' mean energy is 25 meV, and so the Huang–Rhys factor is 133. That makes the band 0.67 eV wide at half its height in the cold, and 1.01 eV at 300 K. The two states' parabolas cross 0.26 eV up, which is the classical barrier to capture without light. Any error in HSE06's gap passes into these energies. Stiff modes rule the phonons' mean energy, so the Huang–Rhys factor is a lower bound. The electron is taken from its band's edge, though by this method it first traps itself in this crystal, by 1.27 eV, which would lower the zero-phonon line by as much. In our tests in GaN, this method's emission peaks were 0.15 to 0.9 eV too low.", "By this method a hole also traps itself in the perfect crystal, by 1.61 eV, so no more than the rest of its depth binds it to the defect.", "F₂ is taken as no richer than at 1000 K and 1 bar, and all else is at 0 K. With the Fermi level less than 3.67 eV below the conduction-band bottom its energy is below zero, so it would form until it had pushed the Fermi level back."]}, "run_times": {"this_property": ["Our DFT code, r²SCAN single point (18 atoms, 40 k-points): 8 s on 4 vCPUs (AMD EPYC).", "Our DFT code, HSE06 single point with band energies (18 atoms, 24 k-points, bands at 2 k-points): 48 s on 16 vCPUs (AMD EPYC).", "Our DFT code, r²SCAN single point with band energies (18 atoms, 72 k-points, bands at 4 k-points): 11 s on 4 vCPUs (AMD EPYC).", "Our DFT code, r²SCAN DFPT Γ-point phonons, permittivity and Born charges with their ground state (18 atoms, 40 k-points, further k-points of its own for the field's response): 30 s on 16 vCPUs (AMD EPYC).", "pydefect, finite-size charge corrections, 16 runs: 2 to 3 s each on 4 vCPUs, summing to 39 s.", "Its runs, timed or not, include those on the perfect crystal, and any on an element, but not those behind its hull of competing phases."]}}